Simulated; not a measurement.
{"formula": "Ba6Ge2O", "space_group": "P2_1/c", "property": "refractive index and optical absorption", "method": {"name": "r²SCAN by independent particles, moved to HSE06's gap, without excitons, local fields, phonons or spin–orbit coupling", "program": "dft", "known_error": "In our tests on 54 crystals with direct gaps over 1.2 eV, it missed the refractive index measured below the gap by 3% on average, while Abbe numbers were about a quarter too high, and absorption near the edge was often only half the measured."}, "notes": ["Coordinates of k are in the reciprocal axes of the conventional cell."], "caution": "The crystal's structure or ground state is in some doubt; see the notes after the results.", "structure": {"cell": {"a": 7.612, "b": 8.134, "c": 13.375, "beta": 124.53}, "sites": [["Ba", "4e", 0.1277, 0.2018, 0.4436], ["Ba", "4e", 0.2391, 0.6804, 0.4469], ["Ba", "4e", 0.3415, 0.0317, 0.2383], ["Ge", "4e", 0.2251, 0.0712, 0.7495], ["O", "2a", 0, 0, 0]], "relaxed_in": "r²SCAN", "starting_structure": "a calculated one from the Alexandria database"}, "values": {"refractive_index_at_long_wavelengths": 4.08, "electronic_permittivity": 16.6, "refractive_index_at_589_nm": 2.9, "refractive_index_at_589_nm_by_polarisation": {"along a": 2.76, "along b": 3.01, "perpendicular to the ab plane": 2.95}, "birefringence_at_long_wavelengths": 0.26, "birefringence_at_589_nm": 0.244, "abbe_number": null, "onset_of_direct_absorption_at_1_per_μm_eV": 0.58, "onset_above_band_gap_eV": 0.23, "onset_of_direct_absorption_at_10_per_μm_eV": 1.09, "direct_absorption_at_589_nm_per_μm": 64, "efficiency_of_an_ideal_solar_cell_0.5_μm_thick_by_direct_absorption_percent": 7.1}, "ground_state": {"method": "r²SCAN", "program": "dft", "energy_above_hull_meV_per_atom": null, "magnetic_order": "none"}, "notes_on_the_results": {"notes": ["Every transition is moved up by 0.17 eV, which makes the least direct gap 0.35 eV, as in HSE06. That is also its band gap.", "The transition across r²SCAN's least direct gap, at the zone-boundary point k = (0.5, 0, 0), is weak: its Kane energy 2|p|²/m is 0.09 eV, as a mean over polarisations. The first transition at that point whose mean Kane energy is 1 eV or more lies 1.28 eV higher.", "Some polarisation reaches 1 per μm at 0.39 eV, and at 0.63 eV all of them do, a spread of 0.24 eV. The first polarisation lies at 57° from a and the last at 17° from c, 85° apart.", "Up to 7 eV, the mean ε₂, smoothed, has a peak of 23 at 1.8 eV.", "Light of 589 nm lies above the direct gap, so the index there is the real part of a complex one, which we haven't tested and which can change fast with the wavelength. The mean index doesn't rise from 656 nm to 486, where it is 3.85 and 2.27, so it has no Abbe number.", "Sunlight (AM1.5G) offers 67.6 mA/cm² above the band gap of 0.35 eV, of which a film 500 nm thick on a mirror, with no reflection at its front, absorbs 64.8. With only the radiative loss of a perfect absorber with that gap, a film's efficiency would be 7.1%.", "The onsets share the error of HSE06's gap. In our tests on 27 semiconductors to which it gave under 1 eV, HSE06 missed the measured gap by 0.2 eV on average.", "The remaining notes are on the crystal's structure and ground state.", "In r²SCAN, a gap as narrow as this crystal's is often half the real one, or less."]}, "run_times": {"this_property": ["HSE06 single point with band energies, 3 runs (18 atoms, 18 k-points): from 40 s to 99 s (both of those: bands at 7 k-points) on 32 vCPUs (AMD EPYC), summing to 3.0 min.", "r²SCAN single point with independent-particle optics, 2 runs (18 atoms, 60 k-points): 34 s (1 k-point for the optics, 85 empty bands) and 18 min (175 empty bands) on 16 vCPUs (AMD EPYC).", "Together these used 6.7 vCPU-hours."]}}